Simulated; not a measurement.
{"formula": "AgCrZrSe4", "space_group": "Imma", "property": "altermagnetism and spin splitting", "method": {"name": "r²SCAN", "program": "dft", "known_error": "Its classing of a given order agreed with a second analysis for all 137 antiferromagnets in our tests, so it is as sure as the calculated order and structure."}, "notes": ["In the calculated order, spins are parallel out to 3.88 Å, and opposed in all of the Cr–Cr pairs at 6.72 Å and in 4/5 at 7.77 Å. The real crystal's pattern can be another.", "The remaining notes are on the crystal's structure and ground state.", "r²SCAN can choose the wrong magnetic order, or give one to a crystal that really has none."], "caution": "The crystal's structure or ground state is in some doubt; see the notes after the results.", "structure": {"cell": {"a": 7.77, "b": 7.834, "c": 10.932}, "sites": [["Ag", "4e", 0, 0.25, 0.6361], ["Cr", "4c", 0.25, 0.25, 0.25], ["Zr", "4a", 0, 0, 0], ["Se", "8h", 0, 0.0338, 0.2453], ["Se", "8i", 0.2383, 0.25, 0.0132]], "relaxed_in": "r²SCAN", "starting_structure": "a calculated one, made by putting other elements into a structure from the Materials Project or the Crystallography Open Database and relaxing it with the learned potential PET-OMat"}, "values": {"is_altermagnet": false, "largest_spin_moment_within_a_sphere_μB": 2.96, "best_other_order_less_best_altermagnet_meV_per_magnetic_atom": -38}, "ground_state": {"method": "r²SCAN", "program": "dft", "energy_above_hull_meV_per_atom": 14, "magnetic_order": "antiferromagnetic"}, "notes_on_the_results": {"notes": ["It isn't an altermagnet, since a translation takes one spin's atoms to the other's, which makes the two spins' bands the same at every k-point. Of the orders that were searched, the best altermagnet lies 38 meV per Cr higher. That compares the best order of each sort on the structure and k-points of the search's rougher runs, and so leaves out what each gains by relaxing.", "The remaining notes are on the crystal's structure and ground state.", "The crystal's relaxation began in space group Ima2 with 14 atoms in the primitive cell, and ended within 0.03 Å of the higher symmetry of space group Imma.", "Without a U, the gap in r²SCAN of a compound with moments on an open d shell can be several times too narrow."]}}